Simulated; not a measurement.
{"formula": "Mn2B3", "space_group": "Cmcm", "property": "orbital make-up of the electronic states", "method": {"name": "r²SCAN, with Löwdin's projections of the states", "program": "our DFT code", "known_error": "In our tests on 61 crystals, our DFT code and VASP agreed within 0.05 eV on a centre and 1 point on a share nine times in ten, but another choice of orbitals often changes a share by 10 to 60% of itself, and typically moves a centre by 0.1 eV, or by 0.3 for an early metal's d and 0.7 for a metal's p."}, "notes": ["Our DFT code projects the states on free atoms' orbitals, made orthogonal by Löwdin's method, and our own script averages over energy, so counts and shares are approximate.", "A shell's centre is the mean energy of the middle 80% of its filled states, over all its element's atoms, and its marks are the means around their 10% and 90% points. Its count includes its share of the bonds, so a formally empty shell has one too.", "Energies are from the Fermi level, and states are counted down to −12 eV, or −17 for B 2p. A shell may have gaps between its marks, so its centre is a mean and needn't be a level. Weight in a distant band can pull a mark far out, and the centre too.", "Densities of states are of both spins, and are converged to about 5%, except beside narrow peaks and in dips. Those at the Fermi level are averaged over about 0.1 eV, so beside a steep edge they take in its tail.", "The rest of the states lies in shells that aren't named, such as most elements' outer s, or in no orbital, as between the atoms. Most metals' empty p shells aren't projected on, so their neighbours' counts and shares take in part of that weight.", "The remaining notes are on the crystal's structure and ground state.", "r²SCAN can give a metal moments that are too large, or that the real one lacks, and can choose the wrong order."], "caution": "The crystal's structure or ground state is in some doubt; see the notes after the results.", "values": {"filled_shells": {"Mn 3d": {"electrons_per_atom": 5.7, "centre_eV": -3.04, "lower_mark_eV": -6.1, "upper_mark_eV": -0.9}, "B 2p": {"electrons_per_atom": 2.7, "centre_eV": -5.73, "lower_mark_eV": -10.6, "upper_mark_eV": -2.0}}, "states_at_the_fermi_level_per_eV_per_atom": 0.43, "mean_states_per_eV_per_atom_in_ranges_from_the_fermi_level": {"−1.5 to 0 eV": 0.41, "−0.3 to 0 eV": 0.36, "0 to 0.3 eV": 0.36, "0 to 1.5 eV": 0.34}, "shares_at_the_fermi_level_percent": {"Mn 3d": 75, "B 2p": 21, "the rest": 4}, "states_at_the_fermi_level_per_eV_per_atom_of_its_element": {"Mn 3d": 0.8, "B 2p": 0.15}}, "structure": {"cell": {"a": 2.989, "b": 18.257, "c": 2.992}, "sites": [["Mn", "4c", 0, 0.0708, 0.25], ["Mn", "4c", 0, 0.7951, 0.25], ["B", "4c", 0, 0.3808, 0.25], ["B", "4c", 0, 0.4759, 0.25], ["B", "4c", 0, 0.6704, 0.25]], "relaxed_in": "r²SCAN", "starting_structure": "a calculated one from the Open Quantum Materials Database"}, "ground_state": {"method": "r²SCAN", "program": "our DFT code", "energy_above_hull_meV_per_atom": 36, "magnetic_order": "antiferromagnetic", "kind_of_order_is_decided_in_this_method": false}, "notes_on_the_results": {"notes": ["Within 1.5 eV of the Fermi level the density of states, per eV and atom and averaged over about 0.1 eV, is highest (0.64) at −1.40 eV. Within 1.5 eV of the Fermi level it is lowest (0.24) at +0.85 eV.", "The remaining notes are on the crystal's structure and ground state.", "The magnetic order is undecided, since the lowest states are too close to rank with confidence.", "In its magnetic order, a distortion shifts atoms by up to 0.02 Å, which is averaged out in the structure that is given."]}, "run_times": {"this_property": ["Our DFT code, r²SCAN single point with density of states (20 atoms, 288 k-points, 1,936-point k-mesh for the density of states, spin-polarised): 1.9 min on 16 vCPUs (AMD EPYC)."]}}